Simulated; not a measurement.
{"formula": "La3Pt7Ag2", "space_group": "R-3m", "property": "electric field gradients and quadrupole couplings", "method": {"name": "r²SCAN", "program": "dft", "known_error": "These runs use's own PAW data, which differ from the ground state's."}, "notes": ["The gradients are for atoms at rest. Vzz is the tensor's principal value of largest size. A coupling is the size of eQVzz/h, for the isotope's tabulated quadrupole moment Q (Stone, IAEA, INDC(NDS)-0833, 2021). A site's number counts its element's sites in the structure's order.", "Spin–orbit coupling is left out, which can move the gradients at and beside Pt. In our tests it moved some heavy elements' by next to nothing, and Bi's in Bi₂Se₃ by over half."], "caution": "Some of these results are doubtful; see the notes after them.", "values": {"sites": {"La1": {"Vzz_1e21_V_per_m2": 10.7, "asymmetry": 0.0, "isotope": "139La", "quadrupole_coupling_size_MHz": 53.3, "highest_NQR_line_MHz": 11.4}, "La2": {"Vzz_1e21_V_per_m2": 1.42, "asymmetry": 0.0, "isotope": "139La", "quadrupole_coupling_size_MHz": 7.06, "highest_NQR_line_MHz": 1.51}, "Pt1": {"Vzz_1e21_V_per_m2": -20.8, "asymmetry": 0.0, "Vzz_axis": "along c"}, "Pt2": {"Vzz_1e21_V_per_m2": -24.7, "asymmetry": 0.35, "Vzz_axis": "at 46° to its shortest bond (to Pt)"}, "Ag": {"Vzz_1e21_V_per_m2": -12.6, "asymmetry": 0.0}}}, "structure": {"cell": {"a": 5.524, "c": 26.874}, "sites": [["La", "3a", 0, 0, 0], ["La", "6c", 0, 0, 0.139], ["Pt", "3b", 0, 0, 0.5], ["Pt", "18h", 0.165, 0.835, 0.2484], ["Ag", "6c", 0, 0, 0.3335]], "relaxed_in": "r²SCAN", "starting_structure": "a guess, made by putting other elements into a known structure and scaling its cell"}, "ground_state": {"method": "r²SCAN", "program": "dft", "energy_above_hull_meV_per_atom": 60, "magnetic_order": "none"}, "notes_on_the_results": {"notes": ["By Löwdin's projections in the DFT code, Pt1's d orbitals hold 8.97 electrons, and dxy + dx²−y² − (dxz + dyz)/2 − dz² is +0.14, with z along the axis of Vzz; Pt2's d orbitals hold 9.03 electrons, and dxy + dx²−y² − (dxz + dyz)/2 − dz² is +0.09, with z along the axis of Vzz. These counts move charge from anions to cations, so they compare only between sites with like neighbours, and to about 0.03 electron. A positive imbalance makes Vzz more positive, but uneven p orbitals, which aren't counted, often outweigh it.", "The gradient at Pt1 and Pt2 is what is left of large parts that cancel.", "At La1, La2 and Ag, a coarser mesh of k-points may change the gradient by up to a quarter, or by 0.04 × 10²¹ V/m² where it is small.", "We haven't compared a gradient at Pt1 and Pt2 with measurement, so the known error doesn't cover it."]}, "run_times": {"this_property": ["r²SCAN single point with electric field gradients (12 atoms, 864 k-points): 1.9 min on 4 vCPUs (Intel Xeon).", "r²SCAN single point with electric field gradients on a coarser k-mesh as a check (12 atoms, 392 k-points): 26 s on 4 vCPUs (Intel Xeon).", "r²SCAN single point (12 atoms, 392 k-points): 55 s on 4 vCPUs (Intel Xeon).", "Together these used 13 vCPU-minutes."]}}